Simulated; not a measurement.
{"material": "amorphous In₀.₈Nb₀.₂O₁.₇ on 4H-SiC", "family": "amorphous insulators on GaN and silicon carbide", "design": {"channel": "4H-SiC", "host": "In", "guest": "Nb", "share": 0.2, "nitrogen": 0}, "what": "one periodic stack of amorphous In₀.₈Nb₀.₂O₁.₇ and 4H-SiC(0001), with two interfaces", "formula": "In32Nb8C120H24O80Si120", "method": "Quenched from the melt with the learned potential PET-MAD, and partly relaxed in r²SCAN with the channel's inner planes held. The barriers use this stack's line-up, HSE06 edges for the channel, and dielectric-dependent PBE0 edges for the vibrating glass. The channel is two mirrored halves, whose backs are capped with hydrogen and face each other across a gap.", "check_against_measurements": {"summary": "Barriers for holes were compared with 18 photoemission values from three groups, mostly of simple oxides on GaN. A change of insulator within one group's values was 0.63 eV off, against 1.03 eV for predicting no change, but among the metal oxides alone it was hardly better than predicting no change. Barriers for electrons failed the same check (1.6 eV off, no better than no change), and oxynitrides, the interface's own dipole and the other properties are unchecked.", "properties": {"barrier for holes": {"bar": "missed, with an error in a change of 0.63 eV, where 0.5 was allowed and predicting no change gives 1.03", "least_change_taken_as_resolved": "0.65 eV"}}, "failed": {"barrier for electrons": "an error in a change of 1.63 eV, against a bar of 0.50 and 1.60 for predicting no change"}}, "known_limit": "Against 12 measured cases on GaN and SiC, ten of this method's conduction edges were within about 0.8 eV, as often high as low. MgO's was about 3 eV too low, and that of an oxide of Al and Ti 1.5 eV too high. So a change in the barrier for electrons between insulators was no better than predicting none.", "caveats": ["By our own rule, a cell is partly crystallised if its cations' strongest Bragg peak is over half a perfect crystal's. Glassy ones have 0.15 to 0.4 of it, and some lie between.", "The hybrid's gaps of these glasses can miss those of real films by about 2 eV either way. Silica's is 9.9 eV against a measured 8.9 (Afanas'ev and Stesmans, 2000), and MgO's barriers on GaN are 2.3 eV for holes and 0.1 for electrons, against a measured 1.2 and 2.8 (Supardan and colleagues, 2019)."], "quench_ps": 13.8, "partly_crystallised": false, "strongest_bragg_peak_of_the_cations": 0.247, "barriers_ev": {"electrons": -1.698, "holes": 2.062}, "r2scan_gap_at_one_k_point_ev": 1.324, "largest_force_left_ev_angstrom": 0.166, "structure_from_learned_potential": {"lattice_angstrom": [[9.228, 5.328, 0.0], [-9.228, 5.328, 0.0], [0.0, 0.0, 46.171]], "sites_fractional": [["Si", 0.0008, 0.5009, 0.5935], ["Si", 0.1708, 0.8384, 0.5939], ["Si", 0.0031, 0.0029, 0.5926], ["Si", 0.1683, 0.3366, 0.5931], ["Si", 0.3335, 0.6673, 0.5936], ["Si", 0.3351, 0.1696, 0.5954], ["Si", 0.5018, 0.5003, 0.5945], ["Si", 0.6683, 0.8352, 0.5931], ["Si", 0.5013, 0.9987, 0.5956], ["Si", 0.6646, 0.334, 0.5946], ["Si", 0.8359, 0.669, 0.5941], ["Si", 0.8364, 0.1681, 0.5931], ["C", 0.1672, 0.6681, 0.5801], ["C", 0.3371, 0.0038, 0.5807], ["C", 0.1691, 0.1698, 0.58], ["C", 0.3357, 0.5016, 0.5803], ["C", 0.5003, 0.8327, 0.5801], ["C", 0.5007, 0.3347, 0.5803], ["C", 0.6684, 0.6674, 0.5804], ["C", 0.8351, 0.0014, 0.5795], ["C", 0.6683, 0.1682, 0.581], ["C", 0.8335, 0.5007, 0.5807], ["C", 0.0016, 0.835, 0.5801], ["C", 0.0016, 0.3355, 0.5794], ["Si", 0.1668, 0.667, 0.5392], ["Si", 0.3344, 0.001, 0.5398], ["Si", 0.1674, 0.1673, 0.5392], ["Si", 0.3339, 0.5002, 0.5393], ["Si", 0.4996, 0.8332, 0.5393], ["Si", 0.4999, 0.3332, 0.5395], ["Si", 0.6668, 0.6664, 0.5394], ["Si", 0.8335, 0.0003, 0.5389], ["Si", 0.6665, 0.1669, 0.5397], ["Si", 0.8331, 0.4999, 0.5395], ["Si", 0.0002, 0.8335, 0.5392], ["Si", 0.0001, 0.3337, 0.5389], ["C", 0.1667, 0.5, 0.5255], ["C", 0.3333, 0.8333, 0.5255], ["C", 0.1667, 1.0, 0.5255], ["C", 0.3333, 0.3333, 0.5255], ["C", 0.5, 0.6667, 0.5255], ["C", 0.5, 0.1667, 0.5255], ["C", 0.6667, 0.5, 0.5255], ["C", 0.8333, 0.8333, 0.5255], ["C", 0.6667, 1.0, 0.5255], ["C", 0.8333, 0.3333, 0.5255], ["C", 0.0, 0.6667, 0.5255], ["C", 0.0, 0.1667, 0.5255], ["Si", 0.1667, 0.5, 0.4845], ["Si", 0.3333, 0.8333, 0.4845], ["Si", 0.1667, 1.0, 0.4845], ["Si", 0.3333, 0.3333, 0.4845], ["Si", 0.5, 0.6667, 0.4845], ["Si", 0.5, 0.1667, 0.4845], ["Si", 0.6667, 0.5, 0.4845], ["Si", 0.8333, 0.8333, 0.4845], ["Si", 0.6667, 1.0, 0.4845], ["Si", 0.8333, 0.3333, 0.4845], ["Si", 0.0, 0.6667, 0.4845], ["Si", 0.0, 0.1667, 0.4845], ["C", 0.1667, 0.6667, 0.4708], ["C", 0.3333, 0.0, 0.4708], ["C", 0.1667, 0.1667, 0.4708], ["C", 0.3333, 0.5, 0.4708], ["C", 0.5, 0.8333, 0.4708], ["C", 0.5, 0.3333, 0.4708], ["C", 0.6667, 0.6667, 0.4708], ["C", 0.8333, 0.0, 0.4708], ["C", 0.6667, 0.1667, 0.4708], ["C", 0.8333, 0.5, 0.4708], ["C", 0.0, 0.8333, 0.4708], ["C", 0.0, 0.3333, 0.4708], ["Si", 0.1667, 0.6667, 0.4299], ["Si", 0.3333, 0.0, 0.4299], ["Si", 0.1667, 0.1667, 0.4299], ["Si", 0.3333, 0.5, 0.4299], ["Si", 0.5, 0.8333, 0.4299], ["Si", 0.5, 0.3333, 0.4299], ["Si", 0.6667, 0.6667, 0.4299], ["Si", 0.8333, 0.0, 0.4299], ["Si", 0.6667, 0.1667, 0.4299], ["Si", 0.8333, 0.5, 0.4299], ["Si", 0.0, 0.8333, 0.4299], ["Si", 0.0, 0.3333, 0.4299], ["C", 1.0, 0.5, 0.4164], ["C", 0.1667, 0.8333, 0.4164], ["C", 0.0, 0.0, 0.4164], ["C", 0.1667, 0.3333, 0.4164], ["C", 0.3333, 0.6667, 0.4164], ["C", 0.3333, 0.1667, 0.4164], ["C", 0.5, 0.5, 0.4164], ["C", 0.6667, 0.8333, 0.4164], ["C", 0.5, 1.0, 0.4164], ["C", 0.6667, 0.3333, 0.4164], ["C", 0.8333, 0.6667, 0.4164], ["C", 0.8333, 0.1667, 0.4164], ["Si", 1.0, 0.5, 0.3754], ["Si", 0.1667, 0.8333, 0.3754], ["Si", 0.0, 0.0, 0.3754], ["Si", 0.1667, 0.3333, 0.3754], ["Si", 0.3333, 0.6667, 0.3754], ["Si", 0.3333, 0.1667, 0.3754], ["Si", 0.5, 0.5, 0.3754], ["Si", 0.6667, 0.8333, 0.3754], ["Si", 0.5, 1.0, 0.3754], ["Si", 0.6667, 0.3333, 0.3754], ["Si", 0.8333, 0.6667, 0.3754], ["Si", 0.8333, 0.1667, 0.3754], ["C", 0.1667, 0.6667, 0.3617], ["C", 0.3333, 0.0, 0.3617], ["C", 0.1667, 0.1667, 0.3617], ["C", 0.3333, 0.5, 0.3617], ["C", 0.5, 0.8333, 0.3617], ["C", 0.5, 0.3333, 0.3617], ["C", 0.6667, 0.6667, 0.3617], ["C", 0.8333, 0.0, 0.3617], ["C", 0.6667, 0.1667, 0.3617], ["C", 0.8333, 0.5, 0.3617], ["C", 0.0, 0.8333, 0.3617], ["C", 0.0, 0.3333, 0.3617], ["H", 0.1667, 0.6667, 0.3386], ["H", 0.3333, 0.0, 0.3386], ["H", 0.1667, 0.1667, 0.3386], ["H", 0.3333, 0.5, 0.3386], ["H", 0.5, 0.8333, 0.3386], ["H", 0.5, 0.3333, 0.3386], ["H", 0.6667, 0.6667, 0.3386], ["H", 0.8333, 0.0, 0.3386], ["H", 0.6667, 0.1667, 0.3386], ["H", 0.8333, 0.5, 0.3386], ["H", 0.0, 0.8333, 0.3386], ["H", 0.0, 0.3333, 0.3386], ["Si", 0.001, 0.5035, 0.0017], ["Si", 0.1679, 0.8368, 0.9989], ["Si", 0.0029, 0.0042, 0.0], ["Si", 0.1713, 0.3356, 0.9978], ["Si", 0.3361, 0.6694, 0.9999], ["Si", 0.3325, 0.1698, 0.9986], ["Si", 0.5017, 0.5042, 0.9994], ["Si", 0.6692, 0.8399, 0.0012], ["Si", 0.5024, 0.0042, 0.0005], ["Si", 0.6692, 0.3368, 0.0001], ["Si", 0.8375, 0.6712, 0.0007], ["Si", 0.8364, 0.171, 0.0008], ["C", 0.1698, 0.6705, 0.0135], ["C", 0.3349, 0.0041, 0.0128], ["C", 0.1691, 0.1705, 0.0133], ["C", 0.3354, 0.5027, 0.0131], ["C", 0.5008, 0.8365, 0.0139], ["C", 0.5011, 0.3364, 0.0127], ["C", 0.6684, 0.6707, 0.0133], ["C", 0.8356, 0.0042, 0.0141], ["C", 0.669, 0.1705, 0.0141], ["C", 0.8335, 0.5024, 0.0143], ["C", 0.0027, 0.8369, 0.0138], ["C", 0.0043, 0.3363, 0.0131], ["Si", 0.1675, 0.6676, 0.0544], ["Si", 0.3333, 0.0009, 0.054], ["Si", 0.1674, 0.1676, 0.0541], ["Si", 0.3334, 0.5, 0.0541], ["Si", 0.4998, 0.8337, 0.0547], ["Si", 0.4999, 0.3337, 0.054], ["Si", 0.6667, 0.6672, 0.0544], ["Si", 0.8338, 0.0007, 0.0547], ["Si", 0.667, 0.1674, 0.0547], ["Si", 0.833, 0.5002, 0.0548], ["Si", 0.0007, 0.834, 0.0544], ["Si", 0.0012, 0.3335, 0.0542], ["C", 0.1667, 0.5, 0.068], ["C", 0.3333, 0.8333, 0.068], ["C", 0.1667, 1.0, 0.068], ["C", 0.3333, 0.3333, 0.068], ["C", 0.5, 0.6667, 0.068], ["C", 0.5, 0.1667, 0.068], ["C", 0.6667, 0.5, 0.068], ["C", 0.8333, 0.8333, 0.068], ["C", 0.6667, 1.0, 0.068], ["C", 0.8333, 0.3333, 0.068], ["C", 0.0, 0.6667, 0.068], ["C", 0.0, 0.1667, 0.068], ["Si", 0.1667, 0.5, 0.1091], ["Si", 0.3333, 0.8333, 0.1091], ["Si", 0.1667, 1.0, 0.1091], ["Si", 0.3333, 0.3333, 0.1091], ["Si", 0.5, 0.6667, 0.1091], ["Si", 0.5, 0.1667, 0.1091], ["Si", 0.6667, 0.5, 0.1091], ["Si", 0.8333, 0.8333, 0.1091], ["Si", 0.6667, 1.0, 0.1091], ["Si", 0.8333, 0.3333, 0.1091], ["Si", 0.0, 0.6667, 0.1091], ["Si", 0.0, 0.1667, 0.1091], ["C", 0.1667, 0.6667, 0.1227], ["C", 0.3333, 0.0, 0.1227], ["C", 0.1667, 0.1667, 0.1227], ["C", 0.3333, 0.5, 0.1227], ["C", 0.5, 0.8333, 0.1227], ["C", 0.5, 0.3333, 0.1227], ["C", 0.6667, 0.6667, 0.1227], ["C", 0.8333, 0.0, 0.1227], ["C", 0.6667, 0.1667, 0.1227], ["C", 0.8333, 0.5, 0.1227], ["C", 0.0, 0.8333, 0.1227], ["C", 0.0, 0.3333, 0.1227], ["Si", 0.1667, 0.6667, 0.1636], ["Si", 0.3333, 0.0, 0.1636], ["Si", 0.1667, 0.1667, 0.1636], ["Si", 0.3333, 0.5, 0.1636], ["Si", 0.5, 0.8333, 0.1636], ["Si", 0.5, 0.3333, 0.1636], ["Si", 0.6667, 0.6667, 0.1636], ["Si", 0.8333, 0.0, 0.1636], ["Si", 0.6667, 0.1667, 0.1636], ["Si", 0.8333, 0.5, 0.1636], ["Si", 0.0, 0.8333, 0.1636], ["Si", 0.0, 0.3333, 0.1636], ["C", 1.0, 0.5, 0.1771], ["C", 0.1667, 0.8333, 0.1771], ["C", 0.0, 0.0, 0.1771], ["C", 0.1667, 0.3333, 0.1771], ["C", 0.3333, 0.6667, 0.1771], ["C", 0.3333, 0.1667, 0.1771], ["C", 0.5, 0.5, 0.1771], ["C", 0.6667, 0.8333, 0.1771], ["C", 0.5, 1.0, 0.1771], ["C", 0.6667, 0.3333, 0.1771], ["C", 0.8333, 0.6667, 0.1771], ["C", 0.8333, 0.1667, 0.1771], ["Si", 1.0, 0.5, 0.2181], ["Si", 0.1667, 0.8333, 0.2181], ["Si", 0.0, 0.0, 0.2181], ["Si", 0.1667, 0.3333, 0.2181], ["Si", 0.3333, 0.6667, 0.2181], ["Si", 0.3333, 0.1667, 0.2181], ["Si", 0.5, 0.5, 0.2181], ["Si", 0.6667, 0.8333, 0.2181], ["Si", 0.5, 1.0, 0.2181], ["Si", 0.6667, 0.3333, 0.2181], ["Si", 0.8333, 0.6667, 0.2181], ["Si", 0.8333, 0.1667, 0.2181], ["C", 0.1667, 0.6667, 0.2318], ["C", 0.3333, 0.0, 0.2318], ["C", 0.1667, 0.1667, 0.2318], ["C", 0.3333, 0.5, 0.2318], ["C", 0.5, 0.8333, 0.2318], ["C", 0.5, 0.3333, 0.2318], ["C", 0.6667, 0.6667, 0.2318], ["C", 0.8333, 0.0, 0.2318], ["C", 0.6667, 0.1667, 0.2318], ["C", 0.8333, 0.5, 0.2318], ["C", 0.0, 0.8333, 0.2318], ["C", 0.0, 0.3333, 0.2318], ["H", 0.1667, 0.6667, 0.255], ["H", 0.3333, 0.0, 0.255], ["H", 0.1667, 0.1667, 0.255], ["H", 0.3333, 0.5, 0.255], ["H", 0.5, 0.8333, 0.255], ["H", 0.5, 0.3333, 0.255], ["H", 0.6667, 0.6667, 0.255], ["H", 0.8333, 0.0, 0.255], ["H", 0.6667, 0.1667, 0.255], ["H", 0.8333, 0.5, 0.255], ["H", 0.0, 0.8333, 0.255], ["H", 0.0, 0.3333, 0.255], ["O", 0.1789, 0.3387, 0.9628], ["In", 0.4819, 0.1507, 0.9374], ["O", 0.1333, 0.9382, 0.7132], ["O", 0.1267, 0.7834, 0.7978], ["O", 0.332, 0.1804, 0.6302], ["O", 0.5681, 0.4764, 0.8641], ["O", 0.105, 0.9784, 0.8332], ["O", 0.6678, 0.8551, 0.9655], ["O", 0.166, 0.5377, 0.7885], ["O", 0.1286, 0.2283, 0.7979], ["O", 0.2864, 0.0477, 0.7646], ["O", 0.1953, 0.7528, 0.8994], ["In", 0.8782, 0.3588, 0.934], ["In", 0.4481, 0.8986, 0.8757], ["Nb", 0.4606, 0.2506, 0.8722], ["O", 0.9453, 0.438, 0.8537], ["O", 0.2628, 0.2287, 0.8855], ["O", 0.6993, 0.6998, 0.9181], ["In", 0.6688, 0.6787, 0.6559], ["In", 0.473, 0.5891, 0.7143], ["O", 0.7235, 0.9588, 0.7781], ["In", 0.1461, 0.1958, 0.8428], ["O", 0.66, 0.3379, 0.6305], ["In", 0.2743, 0.7128, 0.8155], ["O", 0.5159, 0.0119, 0.965], ["O", 0.9572, 0.7066, 0.8519], ["In", 0.8311, 0.9231, 0.8736], ["In", 0.9373, 0.1558, 0.7746], ["In", 0.6345, 0.231, 0.7151], ["O", 0.9975, 0.9131, 0.8965], ["Nb", 0.1775, 0.538, 0.6581], ["O", 0.9479, 0.6201, 0.747], ["In", 0.3034, 0.0208, 0.8077], ["O", 0.381, 0.5261, 0.9028], ["O", 0.3734, 0.1972, 0.8364], ["O", 0.9462, 0.8656, 0.7764], ["O", 0.8619, 0.0335, 0.6763], ["O", 0.9965, 0.5099, 0.9666], ["O", 0.3167, 0.6522, 0.6294], ["In", 0.8084, 0.2218, 0.8426], ["O", 0.9395, 0.1368, 0.8576], ["O", 0.1772, 0.8464, 0.6286], ["O", 0.7987, 0.5824, 0.8043], ["O", 0.8707, 0.7595, 0.6858], ["In", 0.1231, 0.5462, 0.8782], ["O", 0.8237, 0.0044, 0.9156], ["O", 0.2801, 0.5117, 0.6885], ["O", 0.0151, 0.3404, 0.6739], ["O", 0.5076, 0.5016, 0.6301], ["O", 0.305, 0.8961, 0.8438], ["In", 0.6789, 0.5102, 0.9363], ["In", 0.2977, 0.4416, 0.7888], ["O", 0.8294, 0.1714, 0.9651], ["In", 0.1669, 0.6684, 0.9407], ["O", 0.1671, 0.8344, 0.9638], ["O", 0.6578, 0.6159, 0.7443], ["In", 0.1408, 0.8812, 0.8731], ["In", 0.7916, 0.5792, 0.7138], ["O", 0.6688, 0.1412, 0.679], ["O", 0.8389, 0.6744, 0.63], ["O", 0.8513, 0.1704, 0.6288], ["Nb", 0.0258, 0.1665, 0.6541], ["In", 0.4811, 0.3198, 0.6592], ["O", 0.0393, 0.1218, 0.7374], ["In", 0.2736, 0.166, 0.7295], ["O", 0.5041, 0.5103, 0.9635], ["In", 0.1129, 0.3374, 0.7161], ["O", 0.5581, 0.0328, 0.7347], ["In", 0.6227, 0.9508, 0.6612], ["In", 0.9524, 0.9607, 0.707], ["O", 0.6723, 0.3373, 0.9641], ["In", 0.9009, 0.8515, 0.9365], ["Nb", 0.687, 0.0159, 0.9367], ["O", 0.8486, 0.2667, 0.7987], ["O", 0.6024, 0.7594, 0.8656], ["Nb", 0.9468, 0.7969, 0.8129], ["O", 0.3324, 0.1743, 0.9629], ["O", 0.125, 0.6533, 0.6775], ["O", 0.9998, 0.4963, 0.6295], ["O", 0.3237, 0.6719, 0.8596], ["O", 0.6753, 0.8386, 0.6284], ["O", 0.004, 0.0105, 0.9654], ["O", 0.1537, 0.1905, 0.6838], ["In", 0.5066, 0.6776, 0.9356], ["O", 0.3414, 0.6724, 0.9639], ["O", 0.4043, 0.066, 0.8937], ["Nb", 0.6556, 0.4962, 0.7747], ["O", 0.5863, 0.511, 0.6874], ["O", 0.4461, 0.7169, 0.7459], ["O", 0.2878, 0.4237, 0.8411], ["O", 0.818, 0.8517, 0.8296], ["O", 0.4348, 0.9088, 0.7926], ["O", 0.6334, 0.0092, 0.8483], ["Nb", 0.4462, 0.5639, 0.8628], ["In", 0.8164, 0.3206, 0.6557], ["O", 0.0895, 0.4564, 0.9181], ["O", 0.6483, 0.2825, 0.8615], ["O", 0.4551, 0.6575, 0.8123], ["O", 0.4969, 0.333, 0.9158], ["O", 0.8394, 0.6714, 0.9654], ["O", 0.3087, 0.3902, 0.7399], ["O", 0.6805, 0.3593, 0.7548], ["O", 0.7944, 0.417, 0.6931], ["O", 0.6857, 0.1737, 0.9184], ["O", 0.5057, 0.9887, 0.6299], ["In", 0.6312, 0.8569, 0.82], ["O", 0.9536, 0.317, 0.7435], ["In", 0.9526, 0.4604, 0.7736], ["In", 0.2836, 0.3124, 0.9282], ["In", 0.1075, 0.8378, 0.7531], ["O", 0.4786, 0.41, 0.7906], ["O", 0.5871, 0.7726, 0.686], ["O", 0.012, 0.019, 0.6284], ["Nb", 0.539, 0.9005, 0.7604], ["In", 0.0261, 0.7592, 0.6584], ["O", 0.8375, 0.5062, 0.9106], ["In", 0.7973, 0.5095, 0.8658], ["O", 0.1594, 0.3428, 0.629], ["O", 0.5192, 0.868, 0.9164], ["O", 0.4444, 0.224, 0.7011]]}, "structure_after_r2scan": {"lattice_angstrom": [[9.228, 5.328, 0.0], [-9.228, 5.328, 0.0], [0.0, 0.0, 46.171]], "sites_fractional": [["Si", 0.9983, 0.4977, 0.5935], ["Si", 0.1687, 0.8355, 0.5939], ["Si", 0.0007, 0.999, 0.5915], ["Si", 0.166, 0.3327, 0.5926], ["Si", 0.3313, 0.6637, 0.5933], ["Si", 0.3333, 0.1661, 0.5951], ["Si", 0.4993, 0.4961, 0.5942], ["Si", 0.6661, 0.8312, 0.5927], ["Si", 0.4995, 0.9954, 0.5954], ["Si", 0.6632, 0.3307, 0.5946], ["Si", 0.8329, 0.6652, 0.5929], ["Si", 0.8343, 0.1645, 0.5927], ["C", 0.1653, 0.6654, 0.5804], ["C", 0.3353, 0.0007, 0.5808], ["C", 0.1676, 0.1669, 0.5798], ["C", 0.3337, 0.4983, 0.5803], ["C", 0.4984, 0.8297, 0.5801], ["C", 0.4993, 0.3312, 0.5803], ["C", 0.6656, 0.6639, 0.5801], ["C", 0.8328, 0.9981, 0.5793], ["C", 0.6666, 0.1653, 0.581], ["C", 0.8317, 0.4973, 0.5806], ["C", 0.9998, 0.8317, 0.5797], ["C", 0.9997, 0.3328, 0.5795], ["Si", 0.1665, 0.6665, 0.5393], ["Si", 0.334, 0.0004, 0.5397], ["Si", 0.1674, 0.167, 0.539], ["Si", 0.3336, 0.4996, 0.5391], ["Si", 0.4992, 0.8325, 0.5392], ["Si", 0.4998, 0.3326, 0.5394], ["Si", 0.6662, 0.6658, 0.5391], ["Si", 0.833, 0.9997, 0.5387], ["Si", 0.6663, 0.1664, 0.5396], ["Si", 0.8328, 0.4991, 0.5393], ["Si", 0.0, 0.833, 0.5389], ["Si", 0.9998, 0.3333, 0.5388], ["C", 0.1667, 0.5, 0.5255], ["C", 0.3333, 0.8333, 0.5255], ["C", 0.1667, 1.0, 0.5255], ["C", 0.3333, 0.3333, 0.5255], ["C", 0.5, 0.6667, 0.5255], ["C", 0.5, 0.1667, 0.5255], ["C", 0.6667, 0.5, 0.5255], ["C", 0.8333, 0.8333, 0.5255], ["C", 0.6667, 1.0, 0.5255], ["C", 0.8333, 0.3333, 0.5255], ["C", 0.0, 0.6667, 0.5255], ["C", 0.0, 0.1667, 0.5255], ["Si", 0.1667, 0.5, 0.4845], ["Si", 0.3333, 0.8333, 0.4845], ["Si", 0.1667, 1.0, 0.4845], ["Si", 0.3333, 0.3333, 0.4845], ["Si", 0.5, 0.6667, 0.4845], ["Si", 0.5, 0.1667, 0.4845], ["Si", 0.6667, 0.5, 0.4845], ["Si", 0.8333, 0.8333, 0.4845], ["Si", 0.6667, 1.0, 0.4845], ["Si", 0.8333, 0.3333, 0.4845], ["Si", 0.0, 0.6667, 0.4845], ["Si", 0.0, 0.1667, 0.4845], ["C", 0.1667, 0.6667, 0.4708], ["C", 0.3333, 0.0, 0.4708], ["C", 0.1667, 0.1667, 0.4708], ["C", 0.3333, 0.5, 0.4708], ["C", 0.5, 0.8333, 0.4708], ["C", 0.5, 0.3333, 0.4708], ["C", 0.6667, 0.6667, 0.4708], ["C", 0.8333, 0.0, 0.4708], ["C", 0.6667, 0.1667, 0.4708], ["C", 0.8333, 0.5, 0.4708], ["C", 0.0, 0.8333, 0.4708], ["C", 0.0, 0.3333, 0.4708], ["Si", 0.1667, 0.6667, 0.4299], ["Si", 0.3333, 0.0, 0.4299], ["Si", 0.1667, 0.1667, 0.4299], ["Si", 0.3333, 0.5, 0.4299], ["Si", 0.5, 0.8333, 0.4299], ["Si", 0.5, 0.3333, 0.4299], ["Si", 0.6667, 0.6667, 0.4299], ["Si", 0.8333, 0.0, 0.4299], ["Si", 0.6667, 0.1667, 0.4299], ["Si", 0.8333, 0.5, 0.4299], ["Si", 0.0, 0.8333, 0.4299], ["Si", 0.0, 0.3333, 0.4299], ["C", 1.0, 0.5, 0.4164], ["C", 0.1667, 0.8333, 0.4164], ["C", 0.0, 0.0, 0.4164], ["C", 0.1667, 0.3333, 0.4164], ["C", 0.3333, 0.6667, 0.4164], ["C", 0.3333, 0.1667, 0.4164], ["C", 0.5, 0.5, 0.4164], ["C", 0.6667, 0.8333, 0.4164], ["C", 0.5, 1.0, 0.4164], ["C", 0.6667, 0.3333, 0.4164], ["C", 0.8333, 0.6667, 0.4164], ["C", 0.8333, 0.1667, 0.4164], ["Si", 1.0, 0.5, 0.3754], ["Si", 0.1667, 0.8333, 0.3754], ["Si", 0.0, 0.0, 0.3754], ["Si", 0.1667, 0.3333, 0.3754], ["Si", 0.3333, 0.6667, 0.3754], ["Si", 0.3333, 0.1667, 0.3754], ["Si", 0.5, 0.5, 0.3754], ["Si", 0.6667, 0.8333, 0.3754], ["Si", 0.5, 1.0, 0.3754], ["Si", 0.6667, 0.3333, 0.3754], ["Si", 0.8333, 0.6667, 0.3754], ["Si", 0.8333, 0.1667, 0.3754], ["C", 0.1667, 0.6667, 0.3617], ["C", 0.3333, 0.0, 0.3617], ["C", 0.1667, 0.1667, 0.3617], ["C", 0.3333, 0.5, 0.3617], ["C", 0.5, 0.8333, 0.3617], ["C", 0.5, 0.3333, 0.3617], ["C", 0.6667, 0.6667, 0.3617], ["C", 0.8333, 0.0, 0.3617], ["C", 0.6667, 0.1667, 0.3617], ["C", 0.8333, 0.5, 0.3617], ["C", 0.0, 0.8333, 0.3617], ["C", 0.0, 0.3333, 0.3617], ["H", 0.1667, 0.6667, 0.3386], ["H", 0.3333, 0.0, 0.3386], ["H", 0.1667, 0.1667, 0.3386], ["H", 0.3333, 0.5, 0.3386], ["H", 0.5, 0.8333, 0.3386], ["H", 0.5, 0.3333, 0.3386], ["H", 0.6667, 0.6667, 0.3386], ["H", 0.8333, 0.0, 0.3386], ["H", 0.6667, 0.1667, 0.3386], ["H", 0.8333, 0.5, 0.3386], ["H", 0.0, 0.8333, 0.3386], ["H", 0.0, 0.3333, 0.3386], ["Si", 0.9986, 0.5008, 0.0014], ["Si", 0.1661, 0.8331, 0.9982], ["Si", 0.0018, 0.0023, 0.9999], ["Si", 0.1676, 0.3335, 0.9984], ["Si", 0.3345, 0.6669, 0.0004], ["Si", 0.3302, 0.1675, 0.9992], ["Si", 0.4999, 0.5009, 0.9996], ["Si", 0.6682, 0.8381, 0.0015], ["Si", 0.5006, 0.0011, 0.0007], ["Si", 0.6676, 0.3347, 0.9998], ["Si", 0.8352, 0.6681, 0.0003], ["Si", 0.8342, 0.1687, 0.0009], ["C", 0.1678, 0.6677, 0.0134], ["C", 0.3328, 0.0012, 0.0125], ["C", 0.1671, 0.1686, 0.0135], ["C", 0.3339, 0.5002, 0.0132], ["C", 0.4998, 0.8344, 0.014], ["C", 0.4998, 0.334, 0.0127], ["C", 0.667, 0.6685, 0.013], ["C", 0.8348, 0.0026, 0.014], ["C", 0.667, 0.1683, 0.0138], ["C", 0.8318, 0.5004, 0.0141], ["C", 0.0012, 0.8344, 0.0133], ["C", 0.0013, 0.3343, 0.0132], ["Si", 0.167, 0.6671, 0.0543], ["Si", 0.3328, 0.0001, 0.054], ["Si", 0.1669, 0.1671, 0.0542], ["Si", 0.3332, 0.4996, 0.0542], ["Si", 0.4997, 0.8334, 0.0548], ["Si", 0.4998, 0.3333, 0.0541], ["Si", 0.6665, 0.6668, 0.0544], ["Si", 0.8338, 0.0005, 0.0547], ["Si", 0.6666, 0.1672, 0.0546], ["Si", 0.8327, 0.4999, 0.0547], ["Si", 0.0005, 0.8335, 0.0542], ["Si", 0.0006, 0.3332, 0.0543], ["C", 0.1667, 0.5, 0.068], ["C", 0.3333, 0.8333, 0.068], ["C", 0.1667, 1.0, 0.068], ["C", 0.3333, 0.3333, 0.068], ["C", 0.5, 0.6667, 0.068], ["C", 0.5, 0.1667, 0.068], ["C", 0.6667, 0.5, 0.068], ["C", 0.8333, 0.8333, 0.068], ["C", 0.6667, 1.0, 0.068], ["C", 0.8333, 0.3333, 0.068], ["C", 0.0, 0.6667, 0.068], ["C", 0.0, 0.1667, 0.068], ["Si", 0.1667, 0.5, 0.1091], ["Si", 0.3333, 0.8333, 0.1091], ["Si", 0.1667, 1.0, 0.1091], ["Si", 0.3333, 0.3333, 0.1091], ["Si", 0.5, 0.6667, 0.1091], ["Si", 0.5, 0.1667, 0.1091], ["Si", 0.6667, 0.5, 0.1091], ["Si", 0.8333, 0.8333, 0.1091], ["Si", 0.6667, 1.0, 0.1091], ["Si", 0.8333, 0.3333, 0.1091], ["Si", 0.0, 0.6667, 0.1091], ["Si", 0.0, 0.1667, 0.1091], ["C", 0.1667, 0.6667, 0.1227], ["C", 0.3333, 0.0, 0.1227], ["C", 0.1667, 0.1667, 0.1227], ["C", 0.3333, 0.5, 0.1227], ["C", 0.5, 0.8333, 0.1227], ["C", 0.5, 0.3333, 0.1227], ["C", 0.6667, 0.6667, 0.1227], ["C", 0.8333, 0.0, 0.1227], ["C", 0.6667, 0.1667, 0.1227], ["C", 0.8333, 0.5, 0.1227], ["C", 0.0, 0.8333, 0.1227], ["C", 0.0, 0.3333, 0.1227], ["Si", 0.1667, 0.6667, 0.1636], ["Si", 0.3333, 0.0, 0.1636], ["Si", 0.1667, 0.1667, 0.1636], ["Si", 0.3333, 0.5, 0.1636], ["Si", 0.5, 0.8333, 0.1636], ["Si", 0.5, 0.3333, 0.1636], ["Si", 0.6667, 0.6667, 0.1636], ["Si", 0.8333, 0.0, 0.1636], ["Si", 0.6667, 0.1667, 0.1636], ["Si", 0.8333, 0.5, 0.1636], ["Si", 0.0, 0.8333, 0.1636], ["Si", 0.0, 0.3333, 0.1636], ["C", 1.0, 0.5, 0.1771], ["C", 0.1667, 0.8333, 0.1771], ["C", 0.0, 0.0, 0.1771], ["C", 0.1667, 0.3333, 0.1771], ["C", 0.3333, 0.6667, 0.1771], ["C", 0.3333, 0.1667, 0.1771], ["C", 0.5, 0.5, 0.1771], ["C", 0.6667, 0.8333, 0.1771], ["C", 0.5, 1.0, 0.1771], ["C", 0.6667, 0.3333, 0.1771], ["C", 0.8333, 0.6667, 0.1771], ["C", 0.8333, 0.1667, 0.1771], ["Si", 1.0, 0.5, 0.2181], ["Si", 0.1667, 0.8333, 0.2181], ["Si", 0.0, 0.0, 0.2181], ["Si", 0.1667, 0.3333, 0.2181], ["Si", 0.3333, 0.6667, 0.2181], ["Si", 0.3333, 0.1667, 0.2181], ["Si", 0.5, 0.5, 0.2181], ["Si", 0.6667, 0.8333, 0.2181], ["Si", 0.5, 1.0, 0.2181], ["Si", 0.6667, 0.3333, 0.2181], ["Si", 0.8333, 0.6667, 0.2181], ["Si", 0.8333, 0.1667, 0.2181], ["C", 0.1667, 0.6667, 0.2318], ["C", 0.3333, 0.0, 0.2318], ["C", 0.1667, 0.1667, 0.2318], ["C", 0.3333, 0.5, 0.2318], ["C", 0.5, 0.8333, 0.2318], ["C", 0.5, 0.3333, 0.2318], ["C", 0.6667, 0.6667, 0.2318], ["C", 0.8333, 0.0, 0.2318], ["C", 0.6667, 0.1667, 0.2318], ["C", 0.8333, 0.5, 0.2318], ["C", 0.0, 0.8333, 0.2318], ["C", 0.0, 0.3333, 0.2318], ["H", 0.1667, 0.6667, 0.255], ["H", 0.3333, 0.0, 0.255], ["H", 0.1667, 0.1667, 0.255], ["H", 0.3333, 0.5, 0.255], ["H", 0.5, 0.8333, 0.255], ["H", 0.5, 0.3333, 0.255], ["H", 0.6667, 0.6667, 0.255], ["H", 0.8333, 0.0, 0.255], ["H", 0.6667, 0.1667, 0.255], ["H", 0.8333, 0.5, 0.255], ["H", 0.0, 0.8333, 0.255], ["H", 0.0, 0.3333, 0.255], ["O", 0.1695, 0.3363, 0.9633], ["In", 0.4702, 0.1375, 0.9381], ["O", 0.1249, 0.9156, 0.7153], ["O", 0.1137, 0.7596, 0.7995], ["O", 0.3277, 0.1744, 0.6301], ["O", 0.5523, 0.4562, 0.8645], ["O", 0.0951, 0.9562, 0.8355], ["O", 0.6685, 0.8535, 0.9655], ["O", 0.1476, 0.5126, 0.7858], ["O", 0.1134, 0.2066, 0.7943], ["O", 0.2578, 0.0293, 0.767], ["O", 0.2153, 0.7498, 0.8994], ["In", 0.8648, 0.3549, 0.9342], ["In", 0.432, 0.8362, 0.8748], ["Nb", 0.4495, 0.2338, 0.8726], ["O", 0.9084, 0.4049, 0.8506], ["O", 0.2738, 0.273, 0.8821], ["O", 0.6986, 0.7008, 0.9172], ["In", 0.6637, 0.6647, 0.6547], ["In", 0.4657, 0.5712, 0.7132], ["O", 0.7104, 0.9193, 0.7818], ["In", 0.1447, 0.1839, 0.8384], ["O", 0.6585, 0.3311, 0.6308], ["In", 0.2614, 0.6878, 0.8133], ["O", 0.5123, 0.0045, 0.9649], ["O", 0.9833, 0.6807, 0.8554], ["In", 0.84, 0.9318, 0.8753], ["In", 0.9138, 0.1193, 0.7731], ["In", 0.6303, 0.204, 0.7177], ["O", 0.0026, 0.9092, 0.8973], ["Nb", 0.177, 0.5212, 0.6574], ["O", 0.9226, 0.598, 0.7503], ["In", 0.302, 0.0014, 0.8087], ["O", 0.3624, 0.5162, 0.9084], ["O", 0.352, 0.1741, 0.8368], ["O", 0.9242, 0.8332, 0.7824], ["O", 0.8534, 0.0174, 0.6753], ["O", 0.9921, 0.5047, 0.9663], ["O", 0.3126, 0.6445, 0.6293], ["In", 0.7894, 0.1896, 0.8413], ["O", 0.9445, 0.1303, 0.8546], ["O", 0.1703, 0.843, 0.6287], ["O", 0.7813, 0.5557, 0.8105], ["O", 0.8676, 0.7353, 0.6846], ["In", 0.0738, 0.5468, 0.8763], ["O", 0.8276, 0.0079, 0.9159], ["O", 0.2742, 0.4864, 0.6872], ["O", 0.0063, 0.3249, 0.6736], ["O", 0.5029, 0.4919, 0.6298], ["O", 0.3118, 0.8784, 0.8445], ["In", 0.6746, 0.506, 0.9348], ["In", 0.2847, 0.4216, 0.7849], ["O", 0.8241, 0.1668, 0.9649], ["In", 0.1673, 0.6564, 0.9407], ["O", 0.1653, 0.8262, 0.963], ["O", 0.6505, 0.5977, 0.7442], ["In", 0.1569, 0.8841, 0.8762], ["In", 0.7793, 0.5593, 0.7136], ["O", 0.6566, 0.122, 0.6795], ["O", 0.8322, 0.6647, 0.6288], ["O", 0.8488, 0.1643, 0.6286], ["Nb", 0.017, 0.1527, 0.6533], ["In", 0.4764, 0.302, 0.6598], ["O", 0.0197, 0.0914, 0.7364], ["In", 0.2629, 0.1431, 0.7297], ["O", 0.5006, 0.5024, 0.9633], ["In", 0.0975, 0.3114, 0.7154], ["O", 0.5857, 0.0198, 0.74], ["In", 0.6118, 0.9334, 0.6607], ["In", 0.95, 0.9408, 0.7038], ["O", 0.6698, 0.3346, 0.9635], ["In", 0.9009, 0.8475, 0.9371], ["Nb", 0.6854, 0.0134, 0.9369], ["O", 0.8274, 0.2304, 0.7973], ["O", 0.5384, 0.7002, 0.864], ["Nb", 0.9458, 0.7713, 0.8179], ["O", 0.3276, 0.1712, 0.9632], ["O", 0.1222, 0.6327, 0.6779], ["O", 0.995, 0.4925, 0.6299], ["O", 0.2735, 0.6119, 0.8562], ["O", 0.6714, 0.83, 0.6281], ["O", 0.0047, 0.0092, 0.9651], ["O", 0.1417, 0.1688, 0.6838], ["In", 0.5076, 0.6759, 0.9372], ["O", 0.3411, 0.6694, 0.9644], ["O", 0.3673, 0.0566, 0.8953], ["Nb", 0.6574, 0.4864, 0.7759], ["O", 0.5805, 0.493, 0.6868], ["O", 0.4259, 0.7033, 0.7403], ["O", 0.2974, 0.4084, 0.833], ["O", 0.8025, 0.7997, 0.839], ["O", 0.4081, 0.8942, 0.7894], ["O", 0.6455, 0.9692, 0.8521], ["Nb", 0.3943, 0.5044, 0.867], ["In", 0.8065, 0.3039, 0.6566], ["O", 0.0678, 0.4541, 0.9153], ["O", 0.6202, 0.2474, 0.8588], ["O", 0.448, 0.6723, 0.798], ["O", 0.4899, 0.3207, 0.9159], ["O", 0.8338, 0.6644, 0.9647], ["O", 0.2956, 0.3675, 0.7385], ["O", 0.6756, 0.3413, 0.7578], ["O", 0.7878, 0.3945, 0.6956], ["O", 0.6731, 0.1639, 0.9182], ["O", 0.5032, 0.9845, 0.6298], ["In", 0.6257, 0.8058, 0.8225], ["O", 0.9325, 0.2864, 0.7417], ["In", 0.9311, 0.4249, 0.7727], ["In", 0.2894, 0.3142, 0.9316], ["In", 0.0861, 0.8174, 0.7556], ["O", 0.4754, 0.4015, 0.7883], ["O", 0.5801, 0.7532, 0.6847], ["O", 0.0073, 0.013, 0.6272], ["Nb", 0.5245, 0.8633, 0.7632], ["In", 0.0132, 0.7177, 0.6557], ["O", 0.8184, 0.49, 0.9065], ["In", 0.7707, 0.4881, 0.861], ["O", 0.154, 0.3348, 0.6289], ["O", 0.5213, 0.8617, 0.916], ["O", 0.4413, 0.2048, 0.7031]]}, "definitions": "The barrier for holes is the channel's valence edge less the insulator's, and that for electrons is the insulator's conduction edge less the channel's. By our own rule, the glass's valence edge passes over one filled level for every 20 anions, which in oxides usually puts it 0.2 to 0.7 eV under the highest, and with nitrogen can put it further. Its conduction edge passes over up to as many empty levels that are spread over fewer than ten atoms.", "run_times": ["r²SCAN and HSE06 on the channel's crystal (8 atoms): 8 s on 16 vCPUs (Intel Xeon).", "melt, quench and vibrations of the glass with PET-MAD, 6 runs (108 atoms): 2,076 to 2,560 s each on 4 vCPUs (AMD EPYC).", "r²SCAN relaxation of the glass in the DFT code, 6 runs (108 atoms): 312 to 765 s each on 16 vCPUs (AMD EPYC, Intel Xeon).", "levels of the glass in the DFT code, once with HSE06 and twice with dielectric-dependent PBE0, 6 runs (108 atoms): 258 to 495 s each on 16 vCPUs (AMD EPYC).", "melt and quench of the insulator on the channel with PET-MAD, 10 runs (288 atoms): 1,340 to 3,153 s each on 16 vCPUs (AMD EPYC).", "r²SCAN relaxation of the stack in the DFT code, 10 runs (384 atoms): 210 to 680 s each on 16 vCPUs (AMD EPYC, Intel Xeon)."]}